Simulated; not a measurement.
{"formula": "Sr2Pt4In3Sb", "space_group": "P-4m2", "property": "electric field gradients and quadrupole couplings", "method": {"name": "r²SCAN", "program": "dft", "known_error": "These runs use's own PAW data, which differ from the ground state's."}, "notes": ["The gradients are for atoms at rest. Vzz is the tensor's principal value of largest size. A coupling is the size of eQVzz/h, for the isotope's tabulated quadrupole moment Q (Stone, IAEA, INDC(NDS)-0833, 2021). A site's number counts its element's sites in the structure's order.", "Spin–orbit coupling is left out, which can move the gradients at and beside Pt, In and Sb. In our tests it moved some heavy elements' by next to nothing, and Bi's in Bi₂Se₃ by over half."], "caution": "Some of these results are doubtful; see the notes after them.", "values": {"sites": {"Sr": {"Vzz_1e21_V_per_m2": -0.64, "asymmetry": 0.85, "isotope": "87Sr", "quadrupole_coupling_size_MHz": 4.74, "highest_NQR_line_MHz": 0.742}, "Pt1": {"Vzz_1e21_V_per_m2": 18.7, "asymmetry": 0.0, "Vzz_axis": "along c"}, "Pt2": {"Vzz_1e21_V_per_m2": 17.7, "asymmetry": 0.0, "Vzz_axis": "along c"}, "Pt3": {"Vzz_1e21_V_per_m2": 13.7, "asymmetry": 0.04, "Vzz_axis": "at right angles to c"}, "In1": {"Vzz_1e21_V_per_m2": -0.59, "asymmetry": 0.0, "isotope": "115In", "quadrupole_coupling_size_MHz": 11.1, "highest_NQR_line_MHz": 1.85}, "In2": {"Vzz_1e21_V_per_m2": -5.66, "asymmetry": 0.01, "isotope": "115In", "quadrupole_coupling_size_MHz": 106, "highest_NQR_line_MHz": 17.6}, "Sb": {"Vzz_1e21_V_per_m2": -9.92, "asymmetry": 0.0, "isotope": "121Sb", "quadrupole_coupling_size_MHz": 130, "highest_NQR_line_MHz": 39.1}}}, "structure": {"cell": {"a": 4.761, "c": 10.339}, "sites": [["Sr", "2g", 0, 0.5, 0.2371], ["Pt", "1a", 0, 0, 0], ["Pt", "1b", 0.5, 0.5, 0], ["Pt", "2g", 0, 0.5, 0.6214], ["In", "1c", 0.5, 0.5, 0.5], ["In", "2g", 0, 0.5, 0.8787], ["Sb", "1d", 0, 0, 0.5]], "relaxed_in": "r²SCAN", "starting_structure": "a calculated one from the Alexandria database"}, "ground_state": {"method": "r²SCAN", "program": "dft", "energy_above_hull_meV_per_atom": 48, "magnetic_order": "none"}, "notes_on_the_results": {"notes": ["By Löwdin's projections in the DFT code, Pt1's d orbitals hold 9.18 electrons, and dxy + dx²−y² − (dxz + dyz)/2 − dz² is −0.06, with z along the axis of Vzz; Pt2's d orbitals hold 9.18 electrons, and dxy + dx²−y² − (dxz + dyz)/2 − dz² is −0.06, with z along the axis of Vzz; Pt3's d orbitals hold 9.11 electrons, and dxy + dx²−y² − (dxz + dyz)/2 − dz² is +0.03, with z along the axis of Vzz. These counts move charge from anions to cations, so they compare only between sites with like neighbours, and to about 0.03 electron. A positive imbalance makes Vzz more positive, but uneven p orbitals, which aren't counted, often outweigh it.", "The gradient at Pt1, Pt2 and Pt3 is what is left of large parts that cancel.", "At Sr, In1, In2 and Sb, a coarser mesh of k-points may change the gradient by up to a quarter, or by 0.04 × 10²¹ V/m² where it is small.", "We haven't compared a gradient at Pt1, Pt2 and Pt3 with measurement, so the known error doesn't cover it.", "Where the asymmetry is near 1, Vzz's sign and axis say little."]}, "run_times": {"this_property": ["r²SCAN single point with electric field gradients (10 atoms, 1,690 k-points): 1.9 min on 4 vCPUs (Intel Xeon).", "r²SCAN single point with electric field gradients on a coarser k-mesh as a check (10 atoms, 768 k-points): 91 s on 4 vCPUs (Intel Xeon).", "r²SCAN single point (10 atoms, 384 k-points): 43 s on 4 vCPUs (AMD EPYC).", "Together these used 16 vCPU-minutes."]}}